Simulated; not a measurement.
{"formula": "K3Na2SnP3", "space_group": "Cmce", "property": "point defect", "of": {"defect": "Sn vacancy"}, "method": {"name": "HSE06 supercell at one k-point, with the atoms held where r²SCAN+rVV10 left them after a search in PBEsol, and corrected for its size", "program": "VASP 6.6.1, with our DFT code for the band gap and the permittivities, and pydefect 0.10.1 for the correction"}, "notes": ["Charges from +4 to −4 were calculated, in a supercell of 72 atoms whose images lie 10.5 Å apart. There, at one mean-value k-point, away from Γ, VASP relaxed 63 defect structures with PBEsol, and then, with r²SCAN+rVV10, the best at each charge that the defect held. A relaxation stops, often at its first step in the second functional, once it is predicted to gain under 4 meV more in the first or 8 meV in the second, and that gain is counted. One that runs out of steps may have up to 50 meV left. The size correction (after Kumagai and Oba) uses a static permittivity of 8.6 to 13.2 by axis.", "VASP then ran HSE06 on seven of the defect's structures and on the perfect cell, with the atoms held. Those are the states that were stable in r²SCAN or might become so, and the hybrid hasn't tested any other charge. The valence-band top is the perfect cell's highest level, moved by r²SCAN's step from its k-point to the true top, and the gap of 1.8 eV is HSE06's by our DFT code. These values leave out spin–orbit coupling, which hardly changes the ground state's gap.", "At a charge of −2 or above, the vacancy's holes can bond the anions around it in many ways. So further starting structures brought those anions together, or moved one towards the empty site. The most promising new structures, if any, were also relaxed in r²SCAN+rVV10, and count where it finds them clearly lower. A still lower one isn't ruled out.", "The remaining notes are on the crystal's structure and ground state.", "The gap in r²SCAN+rVV10 is typically 20 to 30% too narrow, by our tests."], "caution": "Some of these results are doubtful; see the notes after them.", "values": {"host_band_gap_eV": 1.82, "stable_charges": [2, 1, 0], "further_charges_may_be_stable": true, "transition_levels": [{"charges": "+2/+1", "above_valence_band_eV": 0.71, "below_conduction_band_eV": 1.12}, {"charges": "+1/0", "above_valence_band_eV": 0.85, "below_conduction_band_eV": 0.97}]}, "structure": {"cell": {"a": 19.827, "b": 6.617, "c": 14.904}, "sites": [["K", "8f", 0, 0.2359, 0.1802], ["K", "16g", 0.1673, 0.228, 0.8239], ["Na", "8d", 0.0808, 0, 0], ["Na", "8d", 0.2446, 0, 0], ["Sn", "8d", 0.4114, 0, 0], ["P", "8f", 0, 0.2043, 0.407], ["P", "16g", 0.1583, 0.2205, 0.604]], "relaxed_in": "r²SCAN+rVV10", "starting_structure": "a calculated one from the Materials Project"}, "ground_state": {"method": "r²SCAN+rVV10", "program": "our DFT code", "energy_above_hull_meV_per_atom": 0, "magnetic_order": "none"}, "notes_on_the_results": {"notes": ["As the Fermi level rises through the gap, the defect's charge goes from +2 to +1, then 0. (+2/+1) lies 0.71 eV above the valence-band top and 1.12 eV below the conduction-band bottom. (+1/0) lies 0.85 eV above the valence-band top and 0.97 eV below the conduction-band bottom. No negative state was found to be stable in the gap (though the crossing (0/−3) lies only 0.18 eV inside the conduction band).", "Counting from the valence-band top, the study from r²SCAN+rVV10's energies, in the same gap, has (+2/+1) at 0.52 eV; (+1/0) at 0.86 eV.", "At a charge of 0, one P atom nearby moves 2.6 Å, into the empty site, and then has 3 P at 2.28 Å. At a charge of +1, with one unpaired electron and 74% of the atoms' spin on three P, one P atom nearby moves 2.9 Å, into the empty site, and then has 3 P at 2.17 to 2.21 Å. At a charge of +2, one P atom nearby moves 2.7 Å, into the empty site, and then has 3 P at 2.20 to 2.29 Å.", "At a charge of 0, +1 and +2 it has in effect become P on Sn's site beside a vacancy of P. No barrier to that change was calculated, so a plain vacancy may persist, with other levels. Only the nearest neighbours are listed, so longer bonds may be left out.", "The study in r²SCAN has these doubts, which the hybrid hasn't tested. With the Fermi level at the conduction-band bottom, Na on Sn's site and a distant vacancy of Na together cost 1.1 eV less, so there this vacancy may turn into such a pair.", "The charge +1 is stable by only 0.07 eV, which is within this method's error, so it may not be stable at all."], "on_the_method": {"known_error": "This sort of defect wasn't checked systematically, but donors' levels deeper than 0.1 eV were 0.3 eV from measured ones on average, and anion vacancies' 0.5 eV."}}, "run_times": {"this_property": ["Our DFT code, r²SCAN single point (36 atoms, 12 k-points): 25 s on 4 vCPUs (AMD EPYC).", "Our DFT code, r²SCAN single point (36 atoms, 48 k-points): 17 s on 16 vCPUs (AMD EPYC).", "Our DFT code, r²SCAN single point with band energies, 3 runs (36 atoms): from 10 s (24 k-points, bands at 4 k-points) to 27 s (12 k-points, bands at 59 k-points) on 16 vCPUs (AMD EPYC), summing to 57 s.", "Our DFT code, HSE06 single point with band energies (36 atoms, 6 k-points, bands at 2 k-points): 2.8 min on 32 vCPUs (Intel Xeon).", "Our DFT code, r²SCAN DFPT Γ-point phonons, permittivity and Born charges with their ground state (36 atoms, 16 k-points, further k-points of its own for the field's response): 3.0 min on 16 vCPUs (AMD EPYC).", "pydefect, finite-size charge corrections, 71 runs: 2 to 4 s each on 4 vCPUs, summing to 3.1 min.", "Its runs, timed or not, include those on the perfect crystal, and the semilocal search for the defect's structures."]}}